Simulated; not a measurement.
{"series": "A free film of a compound in the phase polar orthorhombic (Pca2₁) with (101) faces, 8 layers of cations thick, at its crystal's own lattice, with 3 × (O replaced by 2 F) on each face of the cell", "what_changes": "the compound", "about": "These values are gathered from the members' own records, and the series may have further members that aren't given here. A pair of members is compared in the methods that have both. The methods disagree on it if two put it in opposite orders, each by more than any stated margin, and it's otherwise too close to tell if one is within that margin. Signs are counted likewise. A percentage is null where the mean size is within the margin. Agreement between methods doesn't show that they're right.", "quantities": [{"quantity": "the film's energy over the compound's usual crystal, against free HF and H2O at 0 K, in meV per cation", "methods_and_checks": ["Single points, in VASP unless another code is named, on r²SCAN+rVV10 structures that the learned potential PET-MAD searched, at 0 K with static nuclei. One-shot HSE06 is HSE06's energy and levels on r²SCAN+rVV10's orbitals, without self-consistency. It hasn't been checked against measurements. A search with twice the effort, from another seed, found a lower form, by over 0.02 J/m², in 3 of 34 films with an ending or moved ions that keep their phase. The largest gain was 0.09 J/m², or 8% of their mean surface energy. The records give the forms so found, but a film with no such start may have missed as much."], "members": [{"member": "HfO2", "note": "A film that we count as having left this phase is 0.01 J/m² lower in r²SCAN+rVV10. Its faces have over 11 μC/cm² of uncancelled charge. It lies on another cut of the crystal than the one that breaks the fewest bonds, on which it ended higher or left its phase. Its cut leaves part of a rumpled layer on each face, so each of its layers here joins parts of two. Like films may lie on either cut, and a difference between them can be mainly due to that. The bare film that its change counts from lies on another cut of the crystal, so that change includes rearranging the film from one cut to the other. The bare film that its change counts from is only metastable, 0.27 J/m² over one that has left the phase, in r²SCAN+rVV10.", "r²SCAN+rVV10": -205.0, "r²SCAN": -240.2, "PBEsol": -177.3, "LDA": -219.2, "one-shot HSE06": -189.7}, {"member": "ZrO2", "note": "A film that we count as having left this phase is 0.10 J/m² lower in r²SCAN+rVV10. Its faces have over 11 μC/cm² of uncancelled charge. It lies on another cut of the crystal than the one that breaks the fewest bonds, on which it ended higher or left its phase. Its cut leaves part of a rumpled layer on each face, so each of its layers here joins parts of two. Like films may lie on either cut, and a difference between them can be mainly due to that. The bare film that its change counts from lies on another cut of the crystal, so that change includes rearranging the film from one cut to the other. The bare film that its change counts from is only metastable, 0.24 J/m² over one that has left the phase, in r²SCAN+rVV10.", "r²SCAN+rVV10": -240.7, "r²SCAN": -274.2, "PBEsol": -210.3, "LDA": -252.3, "one-shot HSE06": -228.3}, {"member": "Hf0.5Zr0.5O2", "note": "A film that we count as having left this phase is 0.04 J/m² lower in r²SCAN+rVV10. Its faces have over 11 μC/cm² of uncancelled charge. It lies on another cut of the crystal than the one that breaks the fewest bonds, on which it ended higher or left its phase. Its cut leaves part of a rumpled layer on each face, so each of its layers here joins parts of two. Like films may lie on either cut, and a difference between them can be mainly due to that. The bare film that its change counts from lies on another cut of the crystal, so that change includes rearranging the film from one cut to the other. The bare film that its change counts from is only metastable, 0.21 J/m² over one that has left the phase, in r²SCAN+rVV10.", "r²SCAN+rVV10": -231.4, "r²SCAN": -266.2, "PBEsol": -202.2, "LDA": -244.6, "one-shot HSE06": -218.8}], "agreement": {"margin": 3.0, "all methods": {"on_each_member's_sign": {"agree": 3, "disagree": 0}, "on_each_pair's_order": {"agree": 3, "disagree": 0}}, "r²SCAN against r²SCAN+rVV10": {"on_each_member's_sign": {"agree": 3, "disagree": 0}, "on_each_pair's_order": {"agree": 3, "disagree": 0}, "mean_difference": -34.5, "mean_absolute_difference_as_percent_of_the_mean_size": 15.3, "mean_absolute_difference_in_changes_between_members_as_percent_of_their_mean_size": 4.8}, "PBEsol against r²SCAN+rVV10": {"on_each_member's_sign": {"agree": 3, "disagree": 0}, "on_each_pair's_order": {"agree": 3, "disagree": 0}, "mean_difference": 29.1, "mean_absolute_difference_as_percent_of_the_mean_size": 12.9, "mean_absolute_difference_in_changes_between_members_as_percent_of_their_mean_size": 7.6}, "LDA against r²SCAN+rVV10": {"on_each_member's_sign": {"agree": 3, "disagree": 0}, "on_each_pair's_order": {"agree": 3, "disagree": 0}, "mean_difference": -13.0, "mean_absolute_difference_as_percent_of_the_mean_size": 5.8, "mean_absolute_difference_in_changes_between_members_as_percent_of_their_mean_size": 7.3}, "one-shot HSE06 against r²SCAN+rVV10": {"on_each_member's_sign": {"agree": 3, "disagree": 0}, "on_each_pair's_order": {"agree": 3, "disagree": 0}, "mean_difference": 13.4, "mean_absolute_difference_as_percent_of_the_mean_size": 6.0, "mean_absolute_difference_in_changes_between_members_as_percent_of_their_mean_size": 8.1}}}, {"quantity": "the film's gap, in eV", "methods_and_checks": ["Single points, in VASP unless another code is named, on r²SCAN+rVV10 structures that the learned potential PET-MAD searched, at 0 K with static nuclei. One-shot HSE06 is HSE06's energy and levels on r²SCAN+rVV10's orbitals, without self-consistency. The crystals' ionisation energies in HSE06, one-shot or self-consistent, against 9 from photoemission on oxides and GaN: 7% off on average (our mark is 10%), and 3 are too large in size; the changes between them are 71% off (mark 50%), and 24 of 27 go the right way. This missed our marks. A search with twice the effort, from another seed, found a lower form, by over 0.02 J/m², in 3 of 34 films with an ending or moved ions that keep their phase. The largest gain was 0.09 J/m², or 8% of their mean surface energy. The records give the forms so found, but a film with no such start may have missed as much. One-shot gaps are wider than self-consistent ones by 10% in TiO2, 32% in CeO2, and within 5% of them in our other compounds that had both."], "members": [{"member": "HfO2", "note": "A film that we count as having left this phase is 0.01 J/m² lower in r²SCAN+rVV10. Its faces have over 11 μC/cm² of uncancelled charge. It lies on another cut of the crystal than the one that breaks the fewest bonds, on which it ended higher or left its phase. Its cut leaves part of a rumpled layer on each face, so each of its layers here joins parts of two. Like films may lie on either cut, and a difference between them can be mainly due to that. The bare film that its change counts from lies on another cut of the crystal, so that change includes rearranging the film from one cut to the other. The bare film that its change counts from is only metastable, 0.27 J/m² over one that has left the phase, in r²SCAN+rVV10.", "r²SCAN+rVV10": 3.69, "one-shot HSE06": 4.97}, {"member": "ZrO2", "note": "A film that we count as having left this phase is 0.10 J/m² lower in r²SCAN+rVV10. Its faces have over 11 μC/cm² of uncancelled charge. It lies on another cut of the crystal than the one that breaks the fewest bonds, on which it ended higher or left its phase. Its cut leaves part of a rumpled layer on each face, so each of its layers here joins parts of two. Like films may lie on either cut, and a difference between them can be mainly due to that. The bare film that its change counts from lies on another cut of the crystal, so that change includes rearranging the film from one cut to the other. The bare film that its change counts from is only metastable, 0.24 J/m² over one that has left the phase, in r²SCAN+rVV10.", "r²SCAN+rVV10": 3.21, "one-shot HSE06": 4.46}, {"member": "Hf0.5Zr0.5O2", "note": "A film that we count as having left this phase is 0.04 J/m² lower in r²SCAN+rVV10. Its faces have over 11 μC/cm² of uncancelled charge. It lies on another cut of the crystal than the one that breaks the fewest bonds, on which it ended higher or left its phase. Its cut leaves part of a rumpled layer on each face, so each of its layers here joins parts of two. Like films may lie on either cut, and a difference between them can be mainly due to that. The bare film that its change counts from lies on another cut of the crystal, so that change includes rearranging the film from one cut to the other. The bare film that its change counts from is only metastable, 0.21 J/m² over one that has left the phase, in r²SCAN+rVV10.", "r²SCAN+rVV10": 3.27, "one-shot HSE06": 4.54}], "agreement": {"margin": 0.05, "one-shot HSE06 against r²SCAN+rVV10": {"on_each_member's_sign": {"agree": 3, "disagree": 0}, "on_each_pair's_order": {"agree": 3, "disagree": 0}, "mean_difference": 1.27, "mean_absolute_difference_as_percent_of_the_mean_size": 37.4, "mean_absolute_difference_in_changes_between_members_as_percent_of_their_mean_size": 6.2}}}, {"quantity": "the energy of the change from the bare film, against free HF and H2O at 0 K, in eV for each (O replaced by 2 F)", "methods_and_checks": ["Single points, in VASP unless another code is named, on r²SCAN+rVV10 structures that the learned potential PET-MAD searched, at 0 K with static nuclei. One-shot HSE06 is HSE06's energy and levels on r²SCAN+rVV10's orbitals, without self-consistency. It hasn't been checked against measurements. A search with twice the effort, from another seed, found a lower form, by over 0.02 J/m², in 3 of 34 films with an ending or moved ions that keep their phase. The largest gain was 0.09 J/m², or 8% of their mean surface energy. The records give the forms so found, but a film with no such start may have missed as much."], "members": [{"member": "HfO2", "note": "A film that we count as having left this phase is 0.01 J/m² lower in r²SCAN+rVV10. Its faces have over 11 μC/cm² of uncancelled charge. It lies on another cut of the crystal than the one that breaks the fewest bonds, on which it ended higher or left its phase. Its cut leaves part of a rumpled layer on each face, so each of its layers here joins parts of two. Like films may lie on either cut, and a difference between them can be mainly due to that. The bare film that its change counts from lies on another cut of the crystal, so that change includes rearranging the film from one cut to the other. The bare film that its change counts from is only metastable, 0.27 J/m² over one that has left the phase, in r²SCAN+rVV10.", "r²SCAN+rVV10": -2.46, "r²SCAN": -2.394, "PBEsol": -2.124, "LDA": -2.385, "one-shot HSE06": -2.16}, {"member": "ZrO2", "note": "A film that we count as having left this phase is 0.10 J/m² lower in r²SCAN+rVV10. Its faces have over 11 μC/cm² of uncancelled charge. It lies on another cut of the crystal than the one that breaks the fewest bonds, on which it ended higher or left its phase. Its cut leaves part of a rumpled layer on each face, so each of its layers here joins parts of two. Like films may lie on either cut, and a difference between them can be mainly due to that. The bare film that its change counts from lies on another cut of the crystal, so that change includes rearranging the film from one cut to the other. The bare film that its change counts from is only metastable, 0.24 J/m² over one that has left the phase, in r²SCAN+rVV10.", "r²SCAN+rVV10": -2.388, "r²SCAN": -2.331, "PBEsol": -2.076, "LDA": -2.34, "one-shot HSE06": -2.149}, {"member": "Hf0.5Zr0.5O2", "note": "A film that we count as having left this phase is 0.04 J/m² lower in r²SCAN+rVV10. Its faces have over 11 μC/cm² of uncancelled charge. It lies on another cut of the crystal than the one that breaks the fewest bonds, on which it ended higher or left its phase. Its cut leaves part of a rumpled layer on each face, so each of its layers here joins parts of two. Like films may lie on either cut, and a difference between them can be mainly due to that. The bare film that its change counts from lies on another cut of the crystal, so that change includes rearranging the film from one cut to the other. The bare film that its change counts from is only metastable, 0.21 J/m² over one that has left the phase, in r²SCAN+rVV10.", "r²SCAN+rVV10": -2.41, "r²SCAN": -2.349, "PBEsol": -2.089, "LDA": -2.342, "one-shot HSE06": -2.14}], "agreement": {"margin": 0.03, "all methods": {"on_each_member's_sign": {"agree": 3, "disagree": 0}, "on_each_pair's_order": {"agree": 0, "disagree": 0, "too_close_to_tell": 3}}, "r²SCAN against r²SCAN+rVV10": {"on_each_member's_sign": {"agree": 3, "disagree": 0}, "on_each_pair's_order": {"agree": 2, "disagree": 0, "too_close_to_tell": 1}, "mean_difference": 0.0613, "mean_absolute_difference_as_percent_of_the_mean_size": 2.5, "mean_absolute_difference_in_changes_between_members_as_percent_of_their_mean_size": 12.5}, "PBEsol against r²SCAN+rVV10": {"on_each_member's_sign": {"agree": 3, "disagree": 0}, "on_each_pair's_order": {"agree": 2, "disagree": 0, "too_close_to_tell": 1}, "mean_difference": 0.323, "mean_absolute_difference_as_percent_of_the_mean_size": 13.4, "mean_absolute_difference_in_changes_between_members_as_percent_of_their_mean_size": 33.3}, "LDA against r²SCAN+rVV10": {"on_each_member's_sign": {"agree": 3, "disagree": 0}, "on_each_pair's_order": {"agree": 2, "disagree": 0, "too_close_to_tell": 1}, "mean_difference": 0.0637, "mean_absolute_difference_as_percent_of_the_mean_size": 2.6, "mean_absolute_difference_in_changes_between_members_as_percent_of_their_mean_size": 37.5}, "one-shot HSE06 against r²SCAN+rVV10": {"on_each_member's_sign": {"agree": 3, "disagree": 0}, "on_each_pair's_order": {"agree": 0, "disagree": 0, "too_close_to_tell": 3}, "mean_difference": 0.27, "mean_absolute_difference_as_percent_of_the_mean_size": 11.1, "mean_absolute_difference_in_changes_between_members_as_percent_of_their_mean_size": 84.7}}}, {"quantity": "the vacuum's level beside the polarisation's negative face, over that beside its positive one, in eV", "methods_and_checks": ["Single points, in VASP unless another code is named, on r²SCAN+rVV10 structures that the learned potential PET-MAD searched, at 0 K with static nuclei. One-shot HSE06 is HSE06's energy and levels on r²SCAN+rVV10's orbitals, without self-consistency. It hasn't been checked against measurements. A search with twice the effort, from another seed, found a lower form, by over 0.02 J/m², in 3 of 34 films with an ending or moved ions that keep their phase. The largest gain was 0.09 J/m², or 8% of their mean surface energy. The records give the forms so found, but a film with no such start may have missed as much."], "members": [{"member": "HfO2", "note": "A film that we count as having left this phase is 0.01 J/m² lower in r²SCAN+rVV10. Its faces have over 11 μC/cm² of uncancelled charge. It lies on another cut of the crystal than the one that breaks the fewest bonds, on which it ended higher or left its phase. Its cut leaves part of a rumpled layer on each face, so each of its layers here joins parts of two. Like films may lie on either cut, and a difference between them can be mainly due to that. The bare film that its change counts from lies on another cut of the crystal, so that change includes rearranging the film from one cut to the other. The bare film that its change counts from is only metastable, 0.27 J/m² over one that has left the phase, in r²SCAN+rVV10.", "r²SCAN+rVV10": 2.9, "r²SCAN": 2.9, "PBEsol": 2.66, "LDA": 2.64}, {"member": "ZrO2", "note": "A film that we count as having left this phase is 0.10 J/m² lower in r²SCAN+rVV10. Its faces have over 11 μC/cm² of uncancelled charge. It lies on another cut of the crystal than the one that breaks the fewest bonds, on which it ended higher or left its phase. Its cut leaves part of a rumpled layer on each face, so each of its layers here joins parts of two. Like films may lie on either cut, and a difference between them can be mainly due to that. The bare film that its change counts from lies on another cut of the crystal, so that change includes rearranging the film from one cut to the other. The bare film that its change counts from is only metastable, 0.24 J/m² over one that has left the phase, in r²SCAN+rVV10.", "r²SCAN+rVV10": 2.56, "r²SCAN": 2.56, "PBEsol": 2.35, "LDA": 2.37}, {"member": "Hf0.5Zr0.5O2", "note": "A film that we count as having left this phase is 0.04 J/m² lower in r²SCAN+rVV10. Its faces have over 11 μC/cm² of uncancelled charge. It lies on another cut of the crystal than the one that breaks the fewest bonds, on which it ended higher or left its phase. Its cut leaves part of a rumpled layer on each face, so each of its layers here joins parts of two. Like films may lie on either cut, and a difference between them can be mainly due to that. The bare film that its change counts from lies on another cut of the crystal, so that change includes rearranging the film from one cut to the other. The bare film that its change counts from is only metastable, 0.21 J/m² over one that has left the phase, in r²SCAN+rVV10.", "r²SCAN+rVV10": 2.55, "r²SCAN": 2.55, "PBEsol": 2.34, "LDA": 2.34}], "agreement": {"margin": 0.05, "all methods": {"on_each_member's_sign": {"agree": 3, "disagree": 0}, "on_each_pair's_order": {"agree": 2, "disagree": 0, "too_close_to_tell": 1}}, "r²SCAN against r²SCAN+rVV10": {"on_each_member's_sign": {"agree": 3, "disagree": 0}, "on_each_pair's_order": {"agree": 2, "disagree": 0, "too_close_to_tell": 1}, "mean_difference": 0.0, "mean_absolute_difference_as_percent_of_the_mean_size": 0.0, "mean_absolute_difference_in_changes_between_members_as_percent_of_their_mean_size": 0.0}, "PBEsol against r²SCAN+rVV10": {"on_each_member's_sign": {"agree": 3, "disagree": 0}, "on_each_pair's_order": {"agree": 2, "disagree": 0, "too_close_to_tell": 1}, "mean_difference": -0.22, "mean_absolute_difference_as_percent_of_the_mean_size": 8.2, "mean_absolute_difference_in_changes_between_members_as_percent_of_their_mean_size": 8.6}, "LDA against r²SCAN+rVV10": {"on_each_member's_sign": {"agree": 3, "disagree": 0}, "on_each_pair's_order": {"agree": 2, "disagree": 0, "too_close_to_tell": 1}, "mean_difference": -0.22, "mean_absolute_difference_as_percent_of_the_mean_size": 8.2, "mean_absolute_difference_in_changes_between_members_as_percent_of_their_mean_size": 20.0}}}, {"quantity": "the polar shift in the film's middle, as a percentage of the crystal's", "methods_and_checks": ["Single points, in VASP unless another code is named, on r²SCAN+rVV10 structures that the learned potential PET-MAD searched, at 0 K with static nuclei. One-shot HSE06 is HSE06's energy and levels on r²SCAN+rVV10's orbitals, without self-consistency. It hasn't been checked against measurements. A search with twice the effort, from another seed, found a lower form, by over 0.02 J/m², in 3 of 34 films with an ending or moved ions that keep their phase. The largest gain was 0.09 J/m², or 8% of their mean surface energy. The records give the forms so found, but a film with no such start may have missed as much."], "members": [{"member": "HfO2", "note": "A film that we count as having left this phase is 0.01 J/m² lower in r²SCAN+rVV10. Its faces have over 11 μC/cm² of uncancelled charge. It lies on another cut of the crystal than the one that breaks the fewest bonds, on which it ended higher or left its phase. Its cut leaves part of a rumpled layer on each face, so each of its layers here joins parts of two. Like films may lie on either cut, and a difference between them can be mainly due to that. The bare film that its change counts from lies on another cut of the crystal, so that change includes rearranging the film from one cut to the other. The bare film that its change counts from is only metastable, 0.27 J/m² over one that has left the phase, in r²SCAN+rVV10.", "r²SCAN+rVV10": 64.0}, {"member": "ZrO2", "note": "A film that we count as having left this phase is 0.10 J/m² lower in r²SCAN+rVV10. Its faces have over 11 μC/cm² of uncancelled charge. It lies on another cut of the crystal than the one that breaks the fewest bonds, on which it ended higher or left its phase. Its cut leaves part of a rumpled layer on each face, so each of its layers here joins parts of two. Like films may lie on either cut, and a difference between them can be mainly due to that. The bare film that its change counts from lies on another cut of the crystal, so that change includes rearranging the film from one cut to the other. The bare film that its change counts from is only metastable, 0.24 J/m² over one that has left the phase, in r²SCAN+rVV10.", "r²SCAN+rVV10": 55.0}, {"member": "Hf0.5Zr0.5O2", "note": "A film that we count as having left this phase is 0.04 J/m² lower in r²SCAN+rVV10. Its faces have over 11 μC/cm² of uncancelled charge. It lies on another cut of the crystal than the one that breaks the fewest bonds, on which it ended higher or left its phase. Its cut leaves part of a rumpled layer on each face, so each of its layers here joins parts of two. Like films may lie on either cut, and a difference between them can be mainly due to that. The bare film that its change counts from lies on another cut of the crystal, so that change includes rearranging the film from one cut to the other. The bare film that its change counts from is only metastable, 0.21 J/m² over one that has left the phase, in r²SCAN+rVV10.", "r²SCAN+rVV10": 62.0}]}]}